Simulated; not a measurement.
{"formula": "Tl2RhBr6", "space_group": "Fm-3m", "property": "Bader charges", "method": {"name": "r²SCAN+rVV10, with Bader's analysis of the density", "program": "our DFT code", "known_error": "In our tests on over 100 crystals, our DFT code's and VASP's mean charges of an element differed by 0.01 e in the median, and by about 0.3 e at most, in perchlorates, where our DFT code's match a calculation with all the electrons."}, "notes": ["A Bader charge is not an oxidation state: in a salt it's usually smaller, and in an alloy it also counts how the atoms share the space.", "Our own script averages the atoms' charges, and gives any maximum of the density on a bond between two like atoms of a non-metal or metalloid to those atoms.", "Electrons between the atoms, as in an electride, count as an atom's unless the density has a maximum there.", "The values leave out spin–orbit coupling.", "The remaining notes are on the crystal's structure and ground state.", "Without a U, r²SCAN+rVV10 can turn an insulating oxide or halide with moments into a metal.", "The magnetic orders were compared without spin–orbit coupling, which is strong on Rh, and can change which is lowest.", "r²SCAN+rVV10 can give a metal moments that are too large, or that the real one lacks, and can choose the wrong order."], "caution": "The crystal's structure or ground state is in some doubt; see the notes after the results.", "structure": {"cell": {"a": 10.082}, "sites": [["Tl", "8c", 0.25, 0.25, 0.25], ["Rh", "4a", 0, 0, 0], ["Br", "24e", 0.2443, 0, 0]], "relaxed_in": "r²SCAN+rVV10", "starting_structure": "a calculated one from the Alexandria database"}, "values": {"mean_charges_e": {"Tl": 0.75, "Rh": 0.81, "Br": -0.38}, "mean_basin_volumes_Å3": {"Tl": 29.8, "Rh": 13.9, "Br": 30.5}}, "ground_state": {"method": "r²SCAN+rVV10", "program": "our DFT code", "energy_above_hull_meV_per_atom": 39, "magnetic_order": "ferromagnetic"}, "notes_on_the_results": {"notes": ["The remaining notes are on the crystal's structure and ground state.", "The Rh ions lie on a symmetry axis and, by a rough count from the net moment, may have their d level partly filled. Uniform strains that split it led to no clearly lower state, but no run started from a Jahn–Teller distortion that alternates from ion to ion. So r²SCAN+rVV10 could have missed a gap that needs such a distortion, or an order of the orbitals or charges."]}, "run_times": {"this_property": ["Our DFT code, r²SCAN+rVV10 single point with Bader charges (9 atoms, 8×8×8 k-mesh, spin-polarised): 23 s on 16 vCPUs (Intel Xeon)."]}}